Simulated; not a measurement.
{"formula": "LaMnF5", "space_group": "C2/c", "property": "band gap", "method": {"name": "HSE06, without phonons or spin–orbit coupling", "program": "dft", "known_error": "We have no test on such salts of divalent manganese, and in our tests on ten ionic halides without moments, to which it gave 4 to 6 eV, HSE06 was 1.1 to 2.6 eV narrower than the measured band gap."}, "notes": ["Excitations within a partly filled d shell can absorb light far below this gap.", "Coordinates of k are in the reciprocal axes of the conventional cell.", "The remaining notes are on the crystal's structure and ground state.", "r²SCAN+U can choose the wrong magnetic order, or give one to a crystal that really has none."], "values": {"band_gap_eV": 5.44, "gap_type": "indirect", "valence_top_at": "zone-boundary point k = (0.5, 0.5, −0.5)", "conduction_bottom_at": "Γ", "least_direct_gap_eV": 5.53, "least_direct_gap_at": "Γ", "sizes_of_the_largest_moments_within_atomic_spheres_μB": {"Mn": 4.22}}, "structure": {"cell": {"a": 9.526, "b": 6.965, "c": 8.054, "beta": 114.9}, "sites": [["La", "4e", 0, 0.4469, 0.25], ["Mn", "4a", 0, 0, 0], ["F", "4e", 0, 0.1003, 0.25], ["F", "8f", 0.0074, 0.3095, 0.9677], ["F", "8f", 0.2375, 0.0198, 0.6216]], "relaxed_in": "r²SCAN+U (U = 1.7 eV on Mn)", "starting_structure": "a guess, made by putting other elements into a known structure and scaling its cell"}, "ground_state": {"method": "r²SCAN+U", "program": "dft", "energy_above_hull_meV_per_atom": 102, "band_gap_eV": 4.29, "magnetic_order": "antiferromagnetic"}, "run_times": {"this_property": ["HSE06 single point with band energies (14 atoms, 30 k-points, bands at 7 k-points, spin-polarised): 47 s on 16 vCPUs (AMD EPYC)."]}}